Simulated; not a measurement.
{"formula": "PbMn(SO4)2", "space_group": "P4_32_12", "property": "relaxed structure and formation energy", "method": {"name": "r²SCAN+U (U = 1.7 eV on Mn)", "program": "dft", "known_error": "On oxides and halides with a U in our tests, it missed measured formation enthalpies by 0.03 eV per atom and volumes by 1% on average. Its competing phases and elements may have used any of our builds. Put on one zero, their energies agreed within 0.13 meV per atom in nine of ten, but about one magnetic run in fifty ended in another state."}, "notes": ["A learned potential took the relaxation's first steps, and DFT finished it. No distortion of lower symmetry was looked for, except any that an order of spins or orbitals brings, so the crystal may be unstable against one.", "The values with spin–orbit coupling rest on a further run, with no atom moved and the spins started along c. All the others leave it out. In our tests on four compounds of Pb, formation energies lay 0.12 eV per atom below measured enthalpies on average without the coupling, and 0.03 below with it.", "The hull is built from a list of measured and predicted phases of these elements, in the same method. Most of those were relaxed by a learned potential and then loosely by DFT, which in a few left the potential's cell as it was.", "The energies of the metals with a U, and of O₂, F₂ and Cl₂, each have a shift that is fitted to measured formation enthalpies.", "A label such as O1 counts that element's sites, in the structure's order.", "The formation energy is relative to fcc Pb, Mn's fitted energy, orthorhombic S₈ and O₂'s fitted energy.", "Our list of phases has no other structure of this formula, so none was compared.", "Its gap is called direct or indirect in the zone of the magnetic cell, which is twice as large as the crystal's primitive cell and folds its bands.", "In our tests on oxides of divalent Mn or Ni, the gap in r²SCAN with a U was mostly too narrow, by up to 1.8 eV.", "With spin–orbit coupling a gap in r²SCAN+U is usually too narrow, so it needn't be nearer the real one than the gap without.", "r²SCAN+U can choose the wrong magnetic order, or give one to a crystal that really has none."], "caution": "Some of these results are doubtful; see the notes after them.", "structure": {"cell": {"a": 6.774, "c": 13.818}, "sites": [["Pb", "4a", 0.2492, 0.2492, 0], ["Mn", "4a", 0.6659, 0.6659, 0], ["S", "8b", 0.1744, 0.7543, 0.0073], ["O", "8b", 0.0099, 0.3599, 0.4953], ["O", "8b", 0.1107, 0.1597, 0.2644], ["O", "8b", 0.115, 0.7905, 0.5767], ["O", "8b", 0.1212, 0.8295, 0.4049]], "relaxed_in": "r²SCAN+U (U = 1.7 eV on Mn)", "before_relaxation": {"source": "a measured one from the Crystallography Open Database", "space_group": "P4_32_12", "cell": {"a": 6.75, "c": 13.764}, "sites": [["Pb", "4a", 0.2484, 0.2484, 0], ["Mn", "4a", 0.6674, 0.6674, 0], ["S", "8b", 0.1734, 0.7533, 0.0073], ["O", "8b", 0.0091, 0.3604, 0.4951], ["O", "8b", 0.1122, 0.1594, 0.2628], ["O", "8b", 0.1164, 0.7928, 0.5769], ["O", "8b", 0.1234, 0.8301, 0.4054]]}}, "values": {"formation_energy_eV_per_atom": -1.77, "energy_above_hull_meV_per_atom": 0, "band_gap_eV": 4.68, "gap_is_direct": true, "least_direct_gap_eV": 4.68, "density_g_per_cm3": 4.76, "volume_Å3_per_atom": 13.21, "magnetic_order": "antiferromagnetic", "kind_of_order_is_decided_in_this_method": true, "net_moment_μB_per_formula_unit": 0.0, "formation_energy_with_spin_orbit_eV_per_atom": -1.738, "band_gap_with_spin_orbit_eV": 3.95, "dimensions_of_bonding": 3, "is_polar": false, "nearest_neighbours_Å": {"S–O": 1.48, "Mn–O": 2.16, "Pb–O": 2.53}, "neighbours": {"Pb": "8 O at 2.53 to 2.88 Å [2 more O at 3.18 Å]", "Mn": "6 O (2 at 2.16, 2 at 2.20 and 2 at 2.25 Å) [MnO₆ octahedron, angles 71 to 99°]", "S": "4 O (3 at 1.48 and 1 at 1.49 Å)", "O1": "1 S at 1.48 Å and 1 Mn at 2.20 Å (S–O–Mn 143°)", "O2": "1 S at 1.49 Å, 1 Mn at 2.25 Å (S–O–Mn 129°) and 1 Pb at 2.53 Å", "O3": "1 S at 1.48 Å and 2 Pb at 2.58 and 2.70 Å", "O4": "1 S at 1.48 Å, 1 Mn at 2.16 Å (S–O–Mn 137°) and 1 Pb at 2.88 Å"}, "shortest_distances_of_other_pairs_Å": {"Pb–Mn": 3.99}, "lowest_mixture_of_other_formulas": [{"formula": "MnSO4", "space_group": "Cmcm", "share_of_atoms": 0.5, "formation_energy_eV_per_atom": -1.848, "structure_is_from": "the Materials Project"}, {"formula": "PbSO4", "space_group": "Pnma", "share_of_atoms": 0.5, "formation_energy_eV_per_atom": -1.686}], "energy_above_that_mixture_meV_per_atom": -3}, "measured": ["Measured at an unlisted temperature: a = 6.750 Å and c = 13.764 Å (West et al., Journal of Solid State Chemistry, 2009; COD 1508816). The relaxed volume is 1.1% larger. In the measured cell, the relaxed fractional coordinates put every atom within 0.03 Å of its measured place.", "Measured: volume 13.06 Å³/atom (diffraction)."], "notes_on_the_results": {"notes": ["Through its 8 O, Pb shares edges with 1 Mn and 2 S, and corners with 4 Pb, 2 Mn and 4 S. Through its 6 O, Mn shares an edge with 1 Pb, and corners with 2 Pb and 6 S. Through its 4 O, S shares an edge with 1 Pb, and corners with 2 Pb and 3 Mn.", "The relaxed crystal is itself among the listed phases, one from the Materials Project, and the Materials Project or the COD lists a sample in its space group.", "Occupations of the d shells' natural orbitals, out of 1 for each spin, with U = 1.7 eV on Mn: Mn, majority 1.00 × 3, 0.99 × 2 and minority 0.07 × 2, 0.02 × 2, 0.01.", "Its band edges weren't searched for again with spin–orbit coupling, so its gap with that may be too wide."]}, "run_times": {"relaxation_and_ground_state": ["The learned potential PET-OMat, first guess at the structure, which DFT may not use (48 atoms): 11 s on 4 vCPUs (AMD EPYC).", "r²SCAN+U single point, 9 runs (spin-polarised): from 7 s (48 atoms, 16 k-points, light settings) to 76 s (96 atoms, 32 k-points) on 16 vCPUs (AMD EPYC), summing to 4.1 min.", "r²SCAN+U relaxation (48 atoms, 16 k-points, spin-polarised, 7 steps): 57 s on 16 vCPUs (AMD EPYC).", "r²SCAN+U single point with band energies, 4 runs (96 atoms, spin-polarised): from 84 s (4 k-points, bands at 15 k-points) to 7.2 min (32 k-points, bands at 74 k-points) on 16 vCPUs (AMD EPYC), summing to 17 min.", "r²SCAN+U+SOC single point with band energies (96 atoms, 4 k-points, bands at 15 k-points): 5.1 min on 16 vCPUs (AMD EPYC).", "Together these used 7.3 vCPU-hours."]}}